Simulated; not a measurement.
{"formula": "PbBi2Po4", "space_group": "R-3m", "property": "refractive index and optical absorption", "method": {"name": "r²SCAN+rVV10 by independent particles, moved to HSE06's gap, without excitons, local fields, phonons or spin–orbit coupling", "program": "dft", "known_error": "In our test on PbTe, whose gap spin–orbit coupling nearly closes, this method falsely made it a solar cell of 28% efficiency."}, "notes": ["Local fields would lower the index and the absorption most for light polarised perpendicular to its layers. In our tests on four layered semiconductors, that index less the one within the layers was 0.2 to 0.6 too high, so a large birefringence may be half the real one, and a small one many times too small or of the wrong sign. If p, d or f levels of Pb, Bi and Po form a band edge, spin–orbit coupling mixes them, which can brighten a weak or forbidden transition, though not one that parity forbids.", "Coordinates of k are in the reciprocal axes of the conventional cell.", "The remaining notes are on the crystal's structure and ground state.", "Nearly all the compounds of Po from which the hull is built are copies of like elements' compounds, so a missing competing phase is likelier than usual.", "Without spin–orbit coupling, the gap in r²SCAN+rVV10 of a compound of Pb, Bi or Po can be far wider than the real one, as it is in PbTe and Bi₂Te₃.", "With spin–orbit coupling a gap in r²SCAN+rVV10 is usually too narrow, so it needn't be nearer the real one than the gap without."], "caution": "Some of these results are doubtful; see the notes after them.", "structure": {"cell": {"a": 4.545, "c": 42.817}, "sites": [["Pb", "3a", 0, 0, 0], ["Bi", "6c", 0, 0, 0.4276], ["Po", "6c", 0, 0, 0.1353], ["Po", "6c", 0, 0, 0.2871]], "relaxed_in": "r²SCAN+rVV10", "starting_structure": "a guess, made by putting other elements into another crystal's structure, with its cell estimated from like compounds, by learned potentials and a fit to DFT's volumes"}, "values": {"refractive_index_at_long_wavelengths": 6.7, "electronic_permittivity": 44.9, "refractive_index_at_589_nm": 3.2, "refractive_index_at_589_nm_by_polarisation": {"across c": 2.87, "along c": 3.79}, "birefringence_at_long_wavelengths": 0.123, "birefringence_at_589_nm": 0.917, "abbe_number": null, "onset_of_direct_absorption_at_1_per_μm_eV": 0.64, "onset_above_band_gap_eV": 0.39, "onset_of_direct_absorption_at_10_per_μm_eV": 1.01, "direct_absorption_at_589_nm_per_μm": 150, "efficiency_of_an_ideal_solar_cell_0.5_μm_thick_by_direct_absorption_percent": 2.8}, "ground_state": {"method": "r²SCAN+rVV10", "program": "dft", "energy_above_hull_meV_per_atom": 0, "magnetic_order": "none"}, "notes_on_the_results": {"notes": ["Spin–orbit coupling takes much of HSE06's gap, so this spectrum, which lacks it, may be far from the real one.", "Every transition is moved up by 0.07 eV, which makes the least direct gap 0.25 eV, as in HSE06. That is also its band gap.", "The transition across r²SCAN+rVV10's least direct gap, at the zone-boundary point k = (0, 0, 1.5), is weak: its Kane energy 2|p|²/m is 0.92 eV, as a mean over polarisations (0.00 across c and 2.8 along c). The first transition at that point whose mean Kane energy is 1 eV or more lies 0.72 eV higher.", "Direct absorption that is under 1 per μm, but can still matter in a thick piece, begins at the least direct gap of 0.25 eV.", "The polarisations' onsets lie close together: their spread, from where one reaches 1 per μm to where all do, is 0.02 eV.", "Up to 7 eV, the mean ε₂, smoothed by 0.1 eV, has a peak of 108 at 1.6 eV.", "Light of 589 nm lies above the direct gap, so the index there is the real part of a complex one, which we haven't tested and which can change fast with the wavelength. The mean index doesn't rise from 656 nm to 486, where it is 4.52 and 1.62, so it has no Abbe number.", "Sunlight (AM1.5G) offers 69.0 mA/cm² above the band gap of 0.25 eV, of which a film 500 nm thick on a mirror, with no reflection at its front, absorbs 63.0. With only the radiative loss of a perfect absorber with that gap, a film's efficiency would be 2.8%.", "Spin–orbit coupling, which is left out, leaves little or no band gap, and may move the onsets too. A solar cell's efficiency could be far from this one.", "The onsets share the error of HSE06's gap. In our tests on 27 semiconductors to which it gave under 1 eV, HSE06 missed the measured gap by 0.2 eV on average.", "The remaining notes are on the crystal's structure and ground state.", "Spin–orbit coupling takes the ground state's density of states at the Fermi level from 0.00 to 0.11 per eV per atom."]}, "run_times": {"this_property": ["HSE06 single point with band energies, 4 runs (7 atoms, 100 k-points): from 37 s to 1.8 min (both of those: bands at 3 k-points) on 16 vCPUs, summing to 3.8 min.", "r²SCAN+rVV10 single point with independent-particle optics, 2 runs (7 atoms, 128 k-points): 48 s (1 k-point for the optics, 11 empty bands) and 49 min (44 empty bands, k·p interpolation between the k-points) on 4 vCPUs (Intel Xeon).", "Together these used 4.3 vCPU-hours."]}}